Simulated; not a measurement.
{"formula": "Sm5Si3C", "space_group": "P6_3/mcm", "property": "Bader charges", "method": {"name": "r²SCAN, with Bader's analysis of the density", "program": "our DFT code", "known_error": "In our tests on ten compounds of lanthanides with 4f in the core, our DFT code's charge on the lanthanide was 0.03 to 0.08 e higher than VASP's, and no other element's differed by more."}, "notes": ["Sites are numbered by element in the order of the structure's list, and are given only where an element's atoms differ by 0.05 e or more.", "A Bader charge is not an oxidation state: in a salt it's usually smaller, and in an alloy it also counts how the atoms share the space.", "Our own script averages the atoms' charges, and gives any maximum of the density on a bond between two like atoms of a non-metal or metalloid to those atoms.", "Electrons between the atoms, as in an electride, count as an atom's unless the density has a maximum there.", "The remaining notes are on the crystal's structure and ground state.", "Sm is calculated as trivalent, with its 4f electrons held in the core, so their moment and levels are left out. Its PAW file is pslibrary's, regenerated with an added f projector that was set by agreement with VASP."], "structure": {"cell": {"a": 8.644, "c": 6.661}, "sites": [["Sm", "4d", "1/3", "2/3", 0], ["Sm", "6g", 0.2223, 0, 0.25], ["Si", "6g", 0.5883, 0, 0.25], ["C", "2b", 0, 0, 0]], "relaxed_in": "r²SCAN", "starting_structure": "a calculated one from the Materials Project"}, "values": {"mean_charges_e": {"Sm": 1.48, "Si": -1.83, "C": -1.94}, "charges_of_unlike_sites_e": {"Sm1": 1.39, "Sm2": 1.54}, "mean_basin_volumes_Å3": {"Sm": 19.9, "Si": 32.9, "C": 17.4}}, "ground_state": {"method": "r²SCAN", "program": "our DFT code", "energy_above_hull_meV_per_atom": 65, "magnetic_order_without_4f_moments": "none"}, "run_times": {"this_property": ["Our DFT code, r²SCAN single point with Bader charges (18 atoms, 288 k-points): 16 s on 16 vCPUs (AMD EPYC)."]}}